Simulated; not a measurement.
{"title": "SOCl₂ breaking its S–Cl bond, on bare hexagonal La₂O₃(0001)", "sort": "an etchant's dissociation", "process": "chemical etching, by neutral molecules or atoms in a vacuum, with no ions, light or solvent", "equation": "the surface + SOCl₂(g) → Cl (on 2 La) + SOCl (on 1 La and 1 O), with the surface's La57–O84 formed", "notation": "A star marks an atom that is bound to the rest of the solid, a dot a dangling bond, and (g) one molecule or atom in the gas.", "surface": "bare hexagonal La₂O₃(0001).", "molecules": ["SOCl₂, thionyl chloride"], "series": [{"series": "A molecule breaks one of its bonds on a bare surface (the surface: bare hexagonal La₂O₃(0001))", "what_changes": "the etchant", "here": "SOCl₂"}, {"series": "A molecule breaks one of its bonds on a bare surface (the etchant: SOCl₂)", "what_changes": "the surface and its site", "here": "bare hexagonal La₂O₃(0001)"}], "method": {"slab": "The slab was cut from the bulk crystal, with 2 layers of five planes, of which the lowest is held. Its back is bare and relaxed. For this record DFT relaxed all but the 45 held atoms of the slab's 90 (La₃₆O₅₄), in a periodic cell of 11.79 by 11.79 Å at 120° (1.20 nm²) that is 27.5 Å high. The cell's sides and the held atoms' places were set beforehand, with our DFT code, another plane-wave PAW code.", "dft": "Plane-wave PAW DFT in VASP 6.6.1, with a cutoff of 500 eV, the Γ point alone, Gaussian smearing of 0.01 eV and a dipole correction. Each gas is one molecule in a box, at the same cutoff. The PAW datasets are VASP's Cl_h, La_GW, O_GW_new and S_h, whose projectors are applied in real space on slabs. Structures were converged on r²SCAN+rVV10's own forces, to 0.03 eV/Å unless a doubt says otherwise, by our optimiser, in which a learned potential only chooses the next point. Each energy is then a single point from a fresh start, with its total moment held at a whole number. Where a closed shell on a slab had orbitals that polarise easily, or a narrow gap, a start with opposed moments was tried too, and a triplet if that won, if the gap was narrow or, in r²SCAN+rVV10, if one atom had filled and empty levels close together. A molecule with a small gap was tried at other total moments. Other methods began from r²SCAN+rVV10's moments, and on a slab kept an open shell's total. The lowest state is given, and that search can miss a lower one. The values in HSE06-D3(BJ), rev-vdW-DF2 and RPBE are such single points on r²SCAN+rVV10's structures, and not those methods' own minima or saddles. RPBE has no dispersion term, so can put a state that dispersion binds, as it does a large adsorbed molecule, far too high. Short launches in RPBE start each run, seed its spins, and print the charges of r²SCAN+rVV10's orbitals, which they then hold still. Their energies and forces, of which VASP can warn, aren't used. HSE06's exact exchange is on VASP's coarser grid (PRECFOCK = Fast), which by an estimate puts about 1% of such cases off by 0.02 to 0.05 eV, or over 10% of a small value.", "search": "Paths were searched with the potential PET-MAD (PET-MAD-S 1.6, learned from r²SCAN without spin), with D3(BJ) added. From 1 choice of reacting atoms it relaxed 80 poses with the bonds half made, tried to climb from 16 of them to saddles, and drove the bonds from 10 other starts, and found 8 paths, repeats included. One of the lowest paths was then tried in DFT. Each saddle has a negative curvature in DFT, and was followed down on both sides. A lower path, or another reaction altogether, may exist. Any barrier between the gas and the path's start wasn't searched for in DFT. Beside those counts, a second search from 40 new starts, with another learned potential, offered DFT no further path. The lowest product was sought from poses of the whole gas, and then by 198 relaxations in another learned potential, with the fragments set down at random sites or as in like cases' products. DFT relaxed 4 of the forms that those searches gave. The times that are listed leave out those searches' runs on the potentials.", "zero_point_terms": "They are harmonic, from the vibrations of 13 atoms at and around the reacting bonds, with all the others held. DFT's are from central differences of 0.03 Å, which soften the turning of an X–H, so that a free H₂'s or HF's reads up to about 200i cm⁻¹. "}, "known_errors": ["This sort of step hasn't been checked against measurements. Where 17 saddles from the same search were set against experiments, mostly for small molecules on silicon and metals, r²SCAN+rVV10's energy from the gas was off by 0.38 eV on average (70% of their mean size), and too low in 16. These checks, and any counts of repeated searches, are from calculations in our DFT code, another code. The quickest 26 of 28 steps that were searched afresh in both codes had the same sort of outcome, though in one a search found only a part of the path. Their r²SCAN+rVV10 barriers and other energies differed by a mean 0.018 eV (under 2%), and by at most 0.05 eV but for two reaction energies (0.13 and 0.28 eV), whose searches probably found different products. The other 2 weren't compared.", "In a random 44 steps with a whole barrier, a harder search from another seed moved that by a mean 0.04 eV (3%), and lowered no highest saddle by over 0.05 eV, but in two it found only a barrier 0.3 or 0.5 eV (5 or 48%) higher. Of eight with a partial or stray path, it lowered one by 1.05 eV (75% of those barriers' mean). Of 11 with no barrier, it gave a saddle in one. ", "Energies are electronic ones, extrapolated to no smearing, with no zero-point, thermal or entropy terms and no spin–orbit coupling. They hold for this slab and coverage, and the slab's size wasn't varied for this case.", "The usual search tries only some starts, at nearby pairs of sites, so for a dissociation it can miss a much easier route, such as an attack from another side or by a farther atom."], "doubts": ["Some of these results are doubtful; see the notes after them."], "reacting_bonds": {"mechanism_searched": "One S–Cl bond parts. The halves were drawn towards open atoms of the surface, but are free to end anywhere, or to part further.", "site_and_mechanism": "with Cl drawn to La and S to O", "bonds_to_break": ["Cl93–S91"], "pairs_that_the_search_drew_together": ["La73–Cl93", "O82–S91"]}, "outcome": "One saddle was found on the path. The lowest product found with no other bond of the gas parted is Cl (on 3 La) + SOCl (on 2 La and 1 O).", "values": [{"quantity": "barrier, for a later part of the step", "definition": "The energy of the saddle less that of the path's start.", "eV": {"r²SCAN+rVV10": 0.04, "HSE06-D3(BJ)": 0.03, "rev-vdW-DF2": 0.09, "RPBE": 0.17}, "agreement": "The slab's 3 methods with dispersion span 0.06 eV.", "zero_point_term_to_add_eV": {"r²SCAN+rVV10": -0.01}}, {"quantity": "saddle's energy from the gas, for a later part of the step", "definition": "The energy of the saddle less that of the reactants apart. It's negative where the saddle lies below the gas's level.", "eV": {"r²SCAN+rVV10": -0.93, "HSE06-D3(BJ)": -1.13, "rev-vdW-DF2": -0.76, "RPBE": 0.19}, "agreement": "The slab's 3 methods with dispersion agree on the sign, and span 0.37 eV, or 40% of r²SCAN+rVV10's value. RPBE, without dispersion, has the opposite sign to r²SCAN+rVV10.", "zero_point_term_to_add_eV": {"r²SCAN+rVV10": 0.03}}, {"quantity": "reverse barrier, for a part of the step", "definition": "The energy of the saddle less that of the path's end.", "eV": {"r²SCAN+rVV10": 1.5, "HSE06-D3(BJ)": 1.67, "rev-vdW-DF2": 1.27, "RPBE": 1.31}, "agreement": "The slab's 3 methods with dispersion span 0.40 eV, or 27% of r²SCAN+rVV10's value.", "zero_point_term_to_add_eV": {"r²SCAN+rVV10": -0.04}}, {"quantity": "adsorption energy, as an adduct", "definition": "The energy of the path's start less that of the reactants apart. It's negative where the gas binds, and includes the adduct's new bond (O82–S91 at 1.92 Å). Only places near the reacting sites were searched.", "eV": {"r²SCAN+rVV10": -0.98, "HSE06-D3(BJ)": -1.16, "rev-vdW-DF2": -0.85, "RPBE": 0.01}, "agreement": "The slab's 3 methods with dispersion agree on the sign, and span 0.31 eV, or 32% of r²SCAN+rVV10's value.", "zero_point_term_to_add_eV": {"r²SCAN+rVV10": 0.03}}, {"quantity": "adsorption energy with no adduct", "definition": "The energy of the adsorbed complex less that of the reactants apart. That is the lowest state found in which the gas has formed no such bond. This case's series take this value.", "eV": {"r²SCAN+rVV10": -0.79}}, {"quantity": "reaction energy", "definition": "The energy of the path's end less that of the reactants apart. It's negative where the step releases energy. The product is the minimum in which this path ends, and may not be the lowest.", "eV": {"r²SCAN+rVV10": -2.44, "HSE06-D3(BJ)": -2.81, "rev-vdW-DF2": -2.03, "RPBE": -1.12}, "agreement": "The slab's 3 methods with dispersion agree on the sign, and span 0.78 eV, or 32% of r²SCAN+rVV10's value. RPBE, without dispersion, has the same sign as r²SCAN+rVV10.", "zero_point_term_to_add_eV": {"r²SCAN+rVV10": 0.07}}, {"quantity": "reaction energy to the lowest product found", "definition": "The energy of the same bond's splitting, to the lowest product of a separate search over sites and conformers, which a learned potential proposed and DFT relaxed. No path to that product was calculated. This case's series take this value. In it S91 is bonded to O92, O82, Cl94 and La79; Cl93 is bonded to La81, La75 and La80. The lowest product also has La57–O84 formed, which its energy includes.", "eV": {"r²SCAN+rVV10": -3.03, "HSE06-D3(BJ)": -3.36, "rev-vdW-DF2": -2.58, "RPBE": -1.47}, "agreement": "The slab's 3 methods with dispersion agree on the sign, and span 0.78 eV, or 26% of r²SCAN+rVV10's value. RPBE, without dispersion, has the same sign as r²SCAN+rVV10."}], "notes": ["Where two minima follow each other on the path, the saddle between them wasn't located. They can differ in conformation or in bonding.", "In the potential, 8 of the 8 paths that were found reached the product with no saddle."], "states": {"about": "All of these are r²SCAN+rVV10's, unless a key names another method. An atom's number is its place in the cell, and a bonded neighbour is any atom within about 1.3 times the sum of the covalent radii, which at a saddle can be a mere contact. Energies count from the surface before the step, with any arriving gas far away. An imaginary wavenumber is from DFT's curvature along a direction that the optimiser's model gave, so its size is roughly a lower limit. A slab's gap and edges are those of the whole thin slab at its k-points, surface states and underside included, so they aren't the material's own. Where a molecule has no bound empty level, its LUMO is a state of its box. The dipole is the whole cell's, and is positive where its positive end is on top. Bader's charges are from VASP's smooth valence density, in basins that critic2 found, and in tests lay up to 0.23 e from those of our DFT code (about 6% of Si's, and 10% of H's). ", "in_order": [{"state": "the surface before the step", "is": "a minimum", "bonded_neighbours_Å": {"La73": "O84 2.35, O82 2.35, O85 2.35, O64 2.72, O68 2.72, O67 2.72", "O82": "La73 2.35, La79 2.35, La74 2.35"}, "bader_charges_e": {"La73": 2.08, "O82": -1.37}, "gap_eV": {"r²SCAN+rVV10": 4.46, "HSE06-D3(BJ)": 5.38}, "band_edges_from_the_vacuum_eV": {"r²SCAN+rVV10": {"highest_filled": -5.8, "lowest_empty": -1.34}, "HSE06-D3(BJ)": {"highest_filled": -6.45, "lowest_empty": -1.07}}, "dipole_e_Å": 0.01}, {"state": "the arriving gas", "is": "a molecule of SOCl₂", "lengths_Å": {"Cl93–S91": 2.09}, "bonded_neighbours_Å": {"S91": "O92 1.43, Cl94 2.09, Cl93 2.09", "Cl93": "S91 2.09"}, "bader_charges_e": {"S91": 1.7, "Cl93": -0.27}, "homo_lumo_gap_eV": {"r²SCAN+rVV10": 4.42, "HSE06-D3(BJ)": 5.37}}, {"state": "the adsorbed complex", "is": "a minimum off the path, the lowest that was found with the gas whole, which may lie at another site", "energy_eV": -0.79, "lengths_Å": {"Cl93–S91": 2.15, "S91–La74": 3.21, "Cl93–La73": 3.36}, "other_bonds_since_the_reactants": "La73–S91, La74–S91, La77–S91 and La77–Cl94 formed"}, {"state": "the path's start", "is": "a minimum", "energy_eV": -0.98, "lengths_Å": {"Cl93–S91": 2.2, "La73–Cl93": 3.05, "O82–S91": 1.92}, "bonded_neighbours_Å": {"La73": "O85 2.32, O84 2.33, O82 2.47, O64 2.68, O67 2.72, O68 2.73, Cl93 3.05", "O82": "S91 1.92, La74 2.46, La73 2.47, La79 2.52", "S91": "O92 1.47, O82 1.92, Cl93 2.20, Cl94 2.25, La79 3.39", "Cl93": "S91 2.20, La73 3.05"}, "bader_charges_e": {"La73": 2.09, "O82": -1.23, "S91": 1.71, "Cl93": -0.36, "sum over the atoms from the gas": -0.32}, "gap_eV": {"r²SCAN+rVV10": 2.67, "HSE06-D3(BJ)": 3.59}, "dipole_e_Å": -0.99, "other_bonds_since_the_reactants": "La79–S91 and La79–O92 formed"}, {"state": "intermediate 1", "is": "a minimum", "energy_eV": -0.94, "lengths_Å": {"Cl93–S91": 2.3, "La73–Cl93": 3.0, "O82–S91": 1.81}, "other_bonds_since_the_reactants": "La57–O84, La79–S91 and La79–O92 formed"}, {"state": "the saddle", "is": "a saddle", "energy_eV": -0.93, "lengths_Å": {"Cl93–S91": 2.5, "La73–Cl93": 2.96, "O82–S91": 1.69}, "bonded_neighbours_Å": {"La73": "O85 2.30, O84 2.36, O68 2.55, O82 2.59, O64 2.73, O67 2.76, Cl93 2.96", "O82": "S91 1.69, La74 2.53, La73 2.59, La79 2.69", "S91": "O92 1.47, O82 1.69, Cl94 2.35, Cl93 2.50, La79 3.35", "Cl93": "S91 2.50, La73 2.96, La81 3.28"}, "bader_charges_e": {"La73": 2.09, "O82": -1.25, "S91": 1.88, "Cl93": -0.55, "sum over the atoms from the gas": -0.37}, "gap_eV": {"r²SCAN+rVV10": 1.49, "HSE06-D3(BJ)": 2.35}, "dipole_e_Å": -1.22, "other_bonds_since_the_reactants": "La57–O84, La79–S91, La79–O92 and La81–Cl93 formed"}, {"state": "the path's end", "is": "a minimum", "energy_eV": -2.44, "lengths_Å": {"Cl93–S91": 3.66, "La73–Cl93": 2.95, "O82–S91": 1.55}, "bonded_neighbours_Å": {"La73": "O85 2.31, O84 2.35, O68 2.54, O64 2.67, O82 2.73, O67 2.87, Cl93 2.95", "O82": "S91 1.55, La74 2.56, La73 2.73, La79 2.82", "S91": "O92 1.46, O82 1.55, Cl94 2.13, La79 3.37, La74 3.42", "Cl93": "La81 2.90, La73 2.95"}, "bader_charges_e": {"La73": 2.1, "O82": -1.34, "S91": 2.08, "Cl93": -0.76, "sum over the atoms from the gas": -0.27}, "gap_eV": {"r²SCAN+rVV10": 3.55, "HSE06-D3(BJ)": 4.58}, "dipole_e_Å": -0.63, "other_bonds_since_the_reactants": "La57–O84, La74–S91, La79–S91, La79–O92 and La81–Cl93 formed, and La79–O82 parted"}]}, "structures": {"about": "Positions in Å of the reacting groups and the atoms that hold them, with the vacuum along +z. The minima and saddles are r²SCAN+rVV10's. The slab is periodic in its plane, so two bonded atoms may be printed a cell apart.", "the path's start": "O64 0.00 0.13 14.21; O67 3.95 0.00 14.15; O68 1.88 3.37 14.19; La73 1.99 1.10 15.70; La74 0.00 4.62 15.61; La79 -2.02 1.10 15.68; La81 -0.01 -2.30 15.66; O82 0.01 2.33 16.51; O84 1.97 -1.18 16.14; O85 3.94 2.27 16.20; S91 -0.38 2.31 18.39; O92 -1.56 1.45 18.21; Cl93 1.37 1.01 18.68; Cl94 -0.64 2.51 20.62", "the saddle": "O64 -0.20 0.27 14.25; O67 4.12 0.17 14.12; O68 1.82 3.28 14.27; La73 2.00 1.13 15.62; La74 0.00 4.62 15.62; La79 -2.05 1.09 15.69; La81 -0.10 -2.27 15.72; O82 0.05 2.37 16.78; O84 2.00 -1.22 15.43; O85 3.89 2.26 16.31; S91 -0.33 2.06 18.39; O92 -1.75 1.72 18.20; Cl93 0.82 -0.12 18.02; Cl94 -0.36 1.49 20.67", "the path's end": "O64 -0.23 0.42 14.37; O67 4.17 0.17 14.11; O68 1.80 3.23 14.33; La73 1.97 1.10 15.71; La74 -0.01 4.69 15.49; La79 -2.04 1.03 15.83; La81 -0.06 -2.30 15.73; O82 0.04 2.59 16.93; O84 2.01 -1.20 15.23; O85 3.88 2.24 16.33; S91 -0.65 2.85 18.30; O92 -1.69 1.83 18.43; Cl93 0.74 -0.50 17.85; Cl94 0.92 2.38 19.65"}, "notes_on_the_results": {"doubts": ["One of the potential's lowest adsorbed complexes reacted as DFT relaxed it, by this step or another, so there may be a way with no barrier.", "The path starts from an adduct, with O82–S91 formed already. No saddle was located for that, and any adsorption energy may be an adduct's."]}, "run_times": ["search for the step's paths with the learned potential PET-MAD and D3(BJ) (94 atoms): 1,317 s on 16 vCPUs (AMD EPYC).", "starts for a second search with the learned potential PET-MAD and D3(BJ) (94 atoms): 428 s on 8 vCPUs (AMD EPYC).", "searches for saddles and their ends with a learned potential, and not DFT (94 atoms): 79 s on one shared H100.", "r²SCAN+rVV10 relaxation in VASP, with the learned potential PET-MAD choosing the steps, 8 runs (90 to 94 atoms): 772 to 4,615 s each on 32 vCPUs (AMD EPYC, Intel Xeon).", "r²SCAN+rVV10 single point in VASP, after a rough start in RPBE, 11 runs (90 to 94 atoms): 486 to 2,437 s each on 32 vCPUs (AMD EPYC, Intel Xeon).", "r²SCAN+rVV10 relaxation of a molecule in VASP, with the learned potential PET-MAD choosing the steps (4 atoms): 264 s on 8 vCPUs (Intel Xeon).", "r²SCAN+rVV10 single point of a molecule in VASP, after a rough start in RPBE (4 atoms): 111 s on 8 vCPUs (AMD EPYC).", "r²SCAN+rVV10 search for saddles and their ends in VASP, with the learned potential PET-MAD choosing the steps (94 atoms): 21,354 s on 32 vCPUs (AMD EPYC).", "rev-vdW-DF2 single point in VASP, after a rough start in RPBE, 5 runs (90 to 94 atoms): 554 to 1,494 s each on 16 vCPUs (AMD EPYC, Intel Xeon).", "RPBE single point in VASP, after a rough start in RPBE, 5 runs (90 to 94 atoms): 488 to 1,016 s each on 16 vCPUs (AMD EPYC, Intel Xeon).", "HSE06-D3(BJ) single point in VASP, after a rough start in RPBE, 5 runs (90 to 94 atoms): 943 to 1,448 s each on 32 vCPUs (AMD EPYC, Intel Xeon).", "rev-vdW-DF2 single point of a molecule in VASP, after a rough start in RPBE (4 atoms): 52 s on 8 vCPUs (AMD EPYC).", "RPBE single point of a molecule in VASP, after a rough start in RPBE (4 atoms): 28 s on 8 vCPUs (AMD EPYC).", "HSE06-D3(BJ) single point of a molecule in VASP, after a rough start in RPBE (4 atoms): 40 s on 8 vCPUs (AMD EPYC).", "r²SCAN+rVV10 force constants by finite differences in VASP, 4 runs (90 to 94 atoms): 11,502 to 14,476 s each on 32 vCPUs (AMD EPYC).", "r²SCAN+rVV10 force constants by finite differences in VASP (4 atoms): 886 s on 8 vCPUs (AMD EPYC)."]}